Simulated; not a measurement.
{"formula": "CsSrCrF6", "space_group": "Imma", "property": "band gap", "method": {"name": "HSE06, without phonons or spin–orbit coupling", "program": "dft", "known_error": "In our tests on 44 magnetic insulators of 3d metals, HSE06 missed the measured gap, mostly an edge of absorption, by 0.7 eV on average, and was usually too wide."}, "notes": ["Excitations within a partly filled d shell can absorb light far below this gap.", "Coordinates of k are in the reciprocal axes of the conventional cell.", "The remaining notes are on the crystal's structure and ground state.", "r²SCAN+U can choose the wrong magnetic order, or give one to a crystal that really has none."], "structure": {"cell": {"a": 7.473, "b": 8.133, "c": 10.342}, "sites": [["Cs", "4e", 0, 0.25, 0.6001], ["Sr", "4a", 0, 0, 0], ["Cr", "4c", 0.25, 0.25, 0.25], ["F", "4e", 0, 0.25, 0.1983], ["F", "4e", 0, 0.25, 0.8863], ["F", "16j", 0.2234, 0.0846, 0.3782]], "relaxed_in": "r²SCAN+U (U = 1 eV on Cr)", "starting_structure": "a calculated one from the Alexandria database"}, "values": {"band_gap_eV": 5.25, "gap_type": "direct", "valence_top_at": "Γ", "conduction_bottom_at": "Γ", "least_direct_gap_eV": 5.25, "sizes_of_the_largest_moments_within_atomic_spheres_μB": {"Cr": 2.42}}, "ground_state": {"method": "r²SCAN+U", "program": "dft", "energy_above_hull_meV_per_atom": 18, "band_gap_eV": 3.45, "magnetic_order": "antiferromagnetic"}, "notes_on_the_results": {"notes": ["The valence bands are as high at the zone-boundary point k = (0.5, 0, 0.5), to within 0.01 eV."]}, "run_times": {"this_property": ["HSE06 single point with band energies (18 atoms, 16 k-points, bands at 3 k-points, spin-polarised): 35 s on 16 vCPUs (Intel Xeon)."]}}